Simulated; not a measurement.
{"formula": "MgHg2Cd2Se5", "space_group": "I-4m2", "property": "vacancy", "of": {"defect": "Mg vacancy", "ends_as": "Cd on Mg's site, 4.2 Å from a vacancy of Cd", "charge": 0}, "method": {"name": "r²SCAN+rVV10 supercell, relaxed in a fixed cell", "program": "dft", "known_error": "In 25 pure metals the vacancy's energy was 0.3 eV from the measured one on average and up to 1.1 eV off, and five vacancies other than O's in compounds with a gap were 0.2 to 1.1 eV too low; no alloy or metallic compound was checked, and of magnetic compounds only two oxides, whose O vacancies were 0.3 and 0.9 eV too high."}, "notes": ["It is in a supercell of 90 atoms that repeats every 12.9 Å.", "In the compound the chemical potential of Mg is at most its element's, and wherever it is lower, the vacancy costs less by as much.", "This functional tends to spread holes that may really be localised, with a distortion and a deep level, and no starting structure was made to localise a single one.", "Only the neutral defect was calculated, though in a crystal with a gap a charged one may cost less.", "The values leave out spin–orbit coupling.", "The remaining notes are on the crystal's structure and ground state.", "Without spin–orbit coupling, a narrow gap in r²SCAN+rVV10 of a compound of Sb, Te, Hg or Tl can be too wide as well as too narrow."], "caution": "Some of these results are doubtful; see the notes after them.", "structure": {"cell": {"a": 4.307, "c": 30.334}, "sites": [["Mg", "2a", 0, 0, 0], ["Hg", "4e", 0, 0, 0.1987], ["Cd", "4e", 0, 0, 0.403], ["Se", "2c", 0, 0.5, 0.25], ["Se", "4f", 0, 0.5, 0.0463], ["Se", "4f", 0, 0.5, 0.6473]], "relaxed_in": "r²SCAN+rVV10", "starting_structure": "a calculated one, made by putting other elements into a structure from the Materials Project or the Crystallography Open Database and relaxing it with the learned potential PET-OMat"}, "values": {"formation_energy_with_its_atom_put_in_its_element_eV": 4.74, "the_same_with_no_atom_moved_eV": 5.36, "element_as": "hcp Mg (space group P6_3/mmc)", "change_of_net_moment_muB": 0.0}, "ground_state": {"method": "r²SCAN+rVV10", "program": "dft", "energy_above_hull_meV_per_atom": 19, "magnetic_order": "none"}, "notes_on_the_results": {"notes": ["Relaxing moves the nearest atoms: 4 Se by 0.03 to 0.19 Å outwards. One Cd atom moves into the empty site and leaves its own, so the defect is an antisite, 4.2 Å from a vacancy of Cd. The distances that shorten by 0.4 Å or more, to under 3.6 Å, are 1 Cd–Se from 5.06 to 2.68 Å, 1 Cd–Se from 4.85 to 2.68 Å and 1 Cd–Se from 6.49 to 2.68 Å.", "The crystal's gap in r²SCAN+rVV10 is 0.50 eV, and the vacancy leaves 2.0 holes in the valence band or near it. Electrons or holes crowd the band of so small a cell, and an estimate of that, 0.11 eV, has been taken off the energy. Even so, the vacancy's energy can lie 0.5 eV from a lone one's.", "A learned potential (PET-OMat) gave DFT its first guess, and found no other low minimum by pushing the atoms around this vacancy. Two further starting structures for DFT had a new bond between two of the vacancy's anions. Those gave no clearly lower form. The potential also relaxed nearby atoms of other elements into the empty site. Only its lowest result was a further starting structure for DFT, with one Cd moved in from 4.2 Å away. That led to the lowest form. No run began with a new bond between the anions around the site that the Cd left, which might lower the form with the moved Cd. A form with the site still empty could persist behind a barrier, which wasn't calculated. Such a search can miss a still lower form. Also relaxed: the same site from its first guess, 0.25 eV higher (its largest move is Se's 0.19 Å); the same site from a starting structure with bonded anions, 0.61 eV higher (its largest move is Se's 0.86 Å and its shortest new contact is Se–Se at 2.42 Å); the same site from a starting structure with bonded anions, 1.00 eV higher (its largest move is Se's 0.96 Å and its shortest new contact is Se–Se at 2.41 Å). Part of that comparison is only on the relaxation's coarser k-points. A hybrid might put the form with bonded anions lowest, since a functional without exact exchange favours holes that are spread out. HSE with 34.5% exact exchange and spin–orbit coupling puts the Te–Te pair of CdTe's Cd vacancy 0.52 eV under the tetrahedral form (Kavanagh et al., arXiv:2103.00984)."]}, "run_times": {"this_property": ["The learned potential PET-OMat, relaxations of a supercell with a vacancy (89 atoms, 1 defect position): 36 s on 16 vCPUs (AMD EPYC).", "r²SCAN+rVV10 relaxation in a fixed cell, 2 runs (89 atoms, 9 k-points): 2.5 min (4 steps) and 3.6 min (7 steps) on 16 vCPUs (Intel Xeon).", "r²SCAN+rVV10 relaxation in a fixed cell (89 atoms, 9 k-points, 7 steps): 10 s on one H100 GPU.", "r²SCAN+rVV10 single point, 4 runs (89 atoms): from 83 s (16 k-points) to 3.3 min (9 k-points, spin-polarised) on 16 vCPUs (Intel Xeon), summing to 10 min.", "r²SCAN+rVV10 single point, 2 runs: 22 s (10 atoms, 81 k-points) and 2.1 min (89 atoms, 9 k-points) on 4 vCPUs.", "r²SCAN+rVV10 single point, 3 runs (89 atoms, 9 k-points, spin-polarised): 8 to 10 s each on one H100 GPU, summing to 26 s.", "r²SCAN+rVV10 relaxation in a fixed cell, 2 runs (9 k-points, 5 steps): 3.5 min (90 atoms) and 8.1 min (89 atoms) on 16 vCPUs (Intel Xeon).", "r²SCAN+rVV10 single point, 6 runs: from 97 s (89 atoms, 9 k-points, spin-polarised) to 18 min (89 atoms, 16 k-points) on 16 vCPUs (Intel Xeon), summing to 33 min.", "Together these used 17 vCPU-hours and 36 s of an H100.", "Its runs, timed or not, include those on the perfect crystal, but not any shared ones behind its element's energy.", "Besides those, the learned potential PET-OMat, relaxations with an atom of another element moved into the empty site: 23 min on 16 vCPUs (AMD EPYC), for 64 vacancies at once."]}}